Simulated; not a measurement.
{"formula": "C10H8Br2CuN2", "space_group": "C2/c", "property": "Bader charges", "method": {"name": "r²SCAN+rVV10, with Bader's analysis of the density", "program": "our DFT code", "known_error": "In our tests on over 100 crystals, our DFT code's and VASP's mean charges of an element differed by 0.01 e in the median, and by about 0.3 e at most, in perchlorates, where our DFT code's match a calculation with all the electrons."}, "notes": ["Sites are numbered by element in the order of the structure's list, and are given only where an element's atoms differ by 0.05 e or more.", "A Bader charge is not an oxidation state: in a salt it's usually smaller, and in an alloy it also counts how the atoms share the space.", "Our own script averages the atoms' charges, and gives any maximum of the density on a bond between two like atoms of a non-metal or metalloid to those atoms.", "The remaining notes are on the crystal's structure and ground state.", "r²SCAN binds monovalent Cu in halides too weakly against divalent Cu and the metal, by 0.3 to 0.5 eV for each Cu atom in our tests against measurement. So it makes the real CuCl, CuBr and CuI unstable, and halides with less Cu too stable.", "Without a U, the gap in r²SCAN+rVV10 of a compound with moments on an open d shell can be several times too narrow.", "r²SCAN+rVV10 can choose the wrong magnetic order, or give one to a crystal that really has none."], "caution": "The crystal's structure or ground state is in some doubt; see the notes after the results.", "structure": {"cell": {"a": 16.248, "b": 9.267, "c": 7.33, "beta": 109.12}, "sites": [["N", "8f", 0.0736, 0.2414, 0.3945], ["H", "8f", 0.06, 0.3963, 0.8512], ["H", "8f", 0.1699, 0.1247, 0.5888], ["H", "8f", 0.2005, 0.4137, 0.1137], ["H", "8f", 0.257, 0.3422, 0.7422], ["Cu", "4e", 0, 0.0754, 0.25], ["C", "8f", 0.0415, 0.3728, 0.3288], ["C", "8f", 0.0857, 0.4987, 0.4062], ["C", "8f", 0.1484, 0.2329, 0.5406], ["C", "8f", 0.1645, 0.489, 0.5546], ["C", "8f", 0.1962, 0.354, 0.6244], ["Br", "8f", 0.0948, 0.1093, 0.9435]], "relaxed_in": "r²SCAN+rVV10", "starting_structure": "a measured one from the Crystallography Open Database"}, "values": {"mean_charges_e": {"N": -1.31, "H": 0.1, "Cu": 0.97, "C": 0.2, "Br": -0.58}, "charges_of_unlike_sites_e": {"C1": 0.52, "C2": -0.02, "C3": 0.54, "C4": -0.02, "C5": -0.02}, "mean_basin_volumes_Å3": {"N": 12.9, "H": 6.2, "Cu": 11.9, "C": 10.1, "Br": 36.3}}, "ground_state": {"method": "r²SCAN+rVV10", "program": "our DFT code", "energy_above_hull_meV_per_atom": 244, "magnetic_order": "ferromagnetic", "kind_of_order_is_decided_in_this_method": false}, "notes_on_the_results": {"notes": ["The remaining notes are on the crystal's structure and ground state.", "The magnetic order is undecided, since the lowest states are too close to rank with confidence.", "The gap depends on the order: in r²SCAN+rVV10 and on the same k-points, another state, with opposed spins and no net moment, has a gap that is 0.11 eV wider."]}, "run_times": {"this_property": ["Our DFT code, r²SCAN+rVV10 single point with Bader charges (46 atoms, 80 k-points, spin-polarised): 59 s on 16 vCPUs (AMD EPYC)."]}}